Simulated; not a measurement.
{"fragment": "H", "formula": "H", "covered_by": "CN*, 4 in the cell, or 2.5 a nm²", "face": "Ru(0001)", "about": "Part of a network of reactions for the thermal atomic layer deposition of Ru on itself. The slab was cut from the crystal at rev-vdW-DF2's lattice (a = 2.711, c = 4.276 Å), and is 6.4 Å thick, with its lowest 50% of atoms held. In rev-vdW-DF2's tests of this slab with Cl, CO and an adatom, a finer k-mesh than the energies' moved an energy of adsorption by up to 0.01 eV (0.5%), a wider cell (where the site was the same) by 0.01 eV (0.6%), and more held layers by 0.07 eV (3.3%), where the percentages are of those energies' mean size.", "method": "Plane-wave PAW DFT in our DFT code. rev-vdW-DF2 made the structures and vibrations, from starts that learned potentials proposed, and r²SCAN+rVV10, optB88-vdW and RPBE are single points on those structures. optB88-vdW is close kin to rev-vdW-DF2, so their agreement shows little. RPBE has no dispersion, so it binds large fragments too weakly, to the slab and to each other. A star marks what is adsorbed. Energies are electronic, with no zero-point energy unless they say so. PET-MAD ran with D3 dispersion. The slab is Ru100, with its lowest 50 atoms held, in a cell of 1.59 nm² by 22.5 Å, with a dipole correction. Its k-mesh is 2×2 shifted for structures and 3×3 shifted for energies, which are extrapolated from a Gaussian smearing of 0.2 eV. Each energy had a search for lower electronic states. rev-vdW-DF2's also tested for a magnet, and the other methods have spin only where it found one. In a bond or a structure the slab's atoms are marked (s) and the layer's (l), and z is from the slab's highest atom under the layer alone. Atoms count as bonded within 1.22 times the sum of their covalent radii plus 0.1 Å, and hollows of different stacking aren't told apart. Wavenumbers are with the slab held still, so by the reduced mass the stretch of a bond to one of its atoms is too low, by up to about half where that atom is much the lighter. The layer is held still too, so the stretch of a heavy atom's bond to one of its light atoms can be several times too low. The layer's copies are spectators, and whatever the equation names is added to them. Every structure has that same count, which stay whole on the slab but are arranged anew, and its energy is taken against the layer alone, as its own search arranged it, which needn't be the lowest way. What is added can squeeze the spectators into the rest of a small cell, which can cost more than on a wide face at this coverage. Only a metal atom that is added, bare or in a complex, may bond to spectators, and not if one of its ligands is their like. Any other bond to one counts as another species, and so as another step. Whether such a layer would form, or last at a process's temperature, isn't tested here.", "the_layer_alone_in_rev-vdW-DF2": {"copies_by_their_bonds": {"C to 3 Ru; N to 2 Ru": 4}}, "known_errors": ["Against 9 binding energies of H, O and small molecules on Ru, Rh and Ir, derived from measurements, the mean absolute error was 0.33 eV (29% of the mean size) in rev-vdW-DF2, 0.49 (43%) in r²SCAN+rVV10, 0.33 (29%) in optB88-vdW and 0.29 (25%) in RPBE. In rev-vdW-DF2, all of them were too strong. RPBE's error is mostly that of NH₃ and two alkanes, which it binds too weakly or not at all. In rev-vdW-DF2, 7 differences between them of over 0.2 eV (0.61 on average) were 25% off, and 100% had the right sign. So rev-vdW-DF2 missed our pass mark (0.2 eV and 25%, with differences under 50% off and 85% right in sign). Trends between faces are barely tested. No measured case had a halogen, a precursor or a large ligand, or was on Mo or a compound.", "That check is of clean faces. Among spectators only two values were checked, water's binding among O on Ru and CO's barrier to burning among O on Rh (with 0.44 of a layer, against the measured 0.5), and the mean absolute error was 0.18 eV (20% of the mean size) in rev-vdW-DF2, 0.33 (37%) in r²SCAN+rVV10, 0.18 (21%) in optB88-vdW and 0.27 (30%) in RPBE. These are too few for a pass.", "A lower arrangement may exist. A fragment that is no step's reactant has seldom had such a start.", "Of 161 random states and tops on covered faces, a search twice as long from another seed found one lower by over 0.1 eV for 29 (18%), by 1.12 eV at most, and only a higher one for 25. It found one for 1 of the 2 that had none.", "In 14 random cases with no spin in the narrower cells, VASP's r²SCAN+rVV10 gave the saddles' heights over their two ends within 0.008 eV of this program's on average (1.0% of their mean size), and 0.04 eV at worst."], "search": "The learned potential PET-MAD relaxed 73 starts, and then 32 changes to the lowest. Some were set aside, as it bonded to a spectator (3 starts). Another learned potential relaxed the lowest again. DFT relaxed 4 of the proposed structures.", "reaction": "0.5 H2(g) → H*", "its_energy_eV": {"covered": {"rev-vdW-DF2": -0.58, "r²SCAN+rVV10": -0.68, "optB88-vdW": -0.52, "RPBE": -0.43, "range": "0.25 eV, 45% of their mean size (0.16 eV without RPBE)", "signs": "agree"}, "clean": {"rev-vdW-DF2": -0.62, "r²SCAN+rVV10": -0.73, "optB88-vdW": -0.56, "RPBE": -0.47}}, "rise_from_the_clean_face_eV": {"rev-vdW-DF2": 0.04, "r²SCAN+rVV10": 0.04, "optB88-vdW": 0.04, "RPBE": 0.04, "range": "0.00 eV, of values near zero (0.00 eV without RPBE)", "signs": "agree"}, "in_rev-vdW-DF2": {"bonded": "H to 3 Ru", "bonded_on_the_clean_face": "H to 3 Ru", "bonds_to_the_slab_Å": {"H1–Ru(s)": [1.9, 1.9, 1.91]}, "bader_charge_e": -0.25, "work_function_eV": {"the_layer_alone": 5.78, "with_it": 5.79}, "wavenumbers_cm-1": "768 794 1113", "to_the_nearest_spectators_Å": ["H1–C(l) 4.00", "H1–C(l) 4.12", "H1–C(l) 5.43"], "structure_Å": "H1 0.00 0.00 1.03; Ru(s) 0.00 -1.57 -0.05; Ru(s) -1.36 0.76 -0.06; Ru(s) 1.34 0.82 -0.05; C(l) -1.13 3.82 1.40; C(l) 4.07 -0.56 1.38; C(l) -1.37 -5.24 1.37"}, "notes": ["Some of the clean face's values are from a cell of another width."], "run_times": ["a search for a fragment's layers with the learned potential PET-MAD (150 atoms): 4,955 s on 16 vCPUs (Intel Xeon).", "anneals by molecular dynamics, and relaxations with a learned potential, and not DFT (108 atoms): 60 s on one shared H100.", "relaxations with a learned potential, and not DFT, 2 runs (108 to 109 atoms): 1 to 2 s each on one shared H100.", "rev-vdW-DF2 relaxation of a slab in our DFT code, 8 runs (108 to 109 atoms): 104 to 547 s each on 16 vCPUs (AMD EPYC, Intel Xeon).", "rev-vdW-DF2 single point on a slab in our DFT code, with a search for lower electronic states, 3 runs (108 to 109 atoms): 82 to 857 s each on 16 vCPUs (AMD EPYC).", "a search for a fragment's poses with the learned potential PET-MAD (101 atoms): 45 s on 16 vCPUs (AMD EPYC).", "a search for a fragment's poses among spectators with the learned potential PET-MAD (109 atoms): 607 s on 16 vCPUs (Intel Xeon).", "r²SCAN+rVV10 single point on a slab in our DFT code, with a search for lower electronic states, 2 runs (108 to 109 atoms): 381 to 646 s each on 16 vCPUs (AMD EPYC, Intel Xeon).", "optB88-vdW single point on a slab in our DFT code, with a search for lower electronic states, 2 runs (108 to 109 atoms): 134 to 153 s each on 16 vCPUs (AMD EPYC, Intel Xeon).", "RPBE single point on a slab in our DFT code, with a search for lower electronic states, 2 runs (108 to 109 atoms): 268 to 356 s each on 16 vCPUs (Intel Xeon).", "rev-vdW-DF2 force constants of an adsorbate by finite differences in our DFT code (109 atoms): 326 s on 16 vCPUs (Intel Xeon)."]}